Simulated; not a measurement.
{"material": "amorphous SiO₂/largely crystalline HfO₂ with an oxide layer of 50% Ga and 50% Ti", "family": "dipole layers between amorphous silica and largely crystalline hafnia", "design": {"dopant": "Ga", "codopant": "Ti", "share": 50}, "added_cations_1e14_per_cm2": {"Ga": 3.63, "Ti": 3.63}, "method": "Learned potentials made this structure. NEP89 quenched the two films, and PET-MAD relaxed them, and then, with every mass set to 25 u, melted the middle of the stack at 5000 K, held it at 3200 K for 4.5 ps, cooled it to 1400 K in 9 ps and then to 100 K, and relaxed it. r²SCAN at 500 eV (PAW, Γ point, dipole correction) then relaxed it for up to 12 steps, towards 0.12 eV/Å. Atoms tagged 0 stayed where the potentials put them, and those tagged 2 moved as one body. The undoped stacks' and crystalline oxides' values were calculated beforehand in the DFT code, with the same PAW files. A threshold shift is the vacuum step of a blank, which is the same stack with a layer of HfO₂, less this stack's.", "check_against_measurements": "This method missed its check: for six elements, differences between mean shifts were 0.32 V off, where 0.25 was allowed and predicting no change gives 0.44. That supports a large change's direction, and not its size. The other quantities are unchecked. No measured shift was compared for Ga. Measured with Ti alone, in other stacks: about +0.25 V for 1 nm of its oxide (Maeng et al., Applied Physics Letters 96, 082905, 2010).", "limits": "There is no silicon channel, gate metal or fixed charge, and the layer was put at the interface by hand. The potentials have no explicit long-range electrostatics. PET-MAD's energies favour large dipoles more than r²SCAN's do, so it probably exaggerates differences between layers. The slab's free faces can set its gap. The melt's height is fixed by an assumed volume for each oxide, which the added thickness mostly repeats.", "note": "This is one small glass. Its step scatters from glass to glass by 0.6 to 1.2 V, depending on the layer, so only the mean of many is a prediction. A state's shares are as the DFT code divides it among the atoms, and another division would give other shares.", "zero_of_the_shifts": "The blank only adds HfO₂ to HfO₂, which should shift nothing, yet its vacuum step lies 0.26 ± 0.05 V from that of the stack with no layer, for an unknown cause. So the zero of these shifts is unsure by about that much, and those from the blank were mostly more negative than the measured ones.", "threshold_shift_of_all_cells_V": {"mean": 0.102, "standard_error": 0.063, "cells": 127, "mean_from_the_stack_with_no_layer": 0.364}, "r2SCAN": {"vacuum_step_hafnia_less_silica_eV": -1.136, "slab_gap_eV": 3.06, "highest_filled_state_shares": {"O": 0.95, "Si": 0.0, "Hf": 0.04, "Ti": 0.0, "Ga": 0.0}, "lowest_empty_state_shares": {"O": 0.2, "Si": 0.01, "Hf": 0.02, "Ti": 0.76, "Ga": 0.01}, "threshold_shift_V": -0.686, "largest_force_left_eV_per_angstrom": 0.064, "dopants": {"Ga": {"effective_coordination_number": 4.09, "oxygen_bond_angstrom": 1.876, "share_of_its_oxygens_on_Si": 0.5, "share_of_its_oxygens_on_Hf": 0.5}, "Ti": {"effective_coordination_number": 4.42, "oxygen_bond_angstrom": 1.872, "share_of_its_oxygens_on_Si": 0.37, "share_of_its_oxygens_on_Hf": 0.68}}, "Si_O_Si_bridges": 40, "oxygens_on_one_Si": 16, "O_O_bonds": 0}, "structure_from_the_learned_potentials": {"cell_angstrom": [10.5, 10.5, 29.0], "elements": "O O Si O O O O O O Si Si Si Si O O Si O Si O O O Si Si O O Si O O Si O O O O Si O Si Si O O Si O O O O O O O O Si O O O Si O O O O Si Si Si Si O Si Si O O O O O Si O O Hf O O Hf O Hf Hf O O O Hf Hf O O Hf O Hf O Hf O O O Hf O Hf O O O O O Hf O O O O O O O O O O O O O O O O Hf O O Hf Hf O O O Hf O O Hf Hf O O O Hf O O Hf Hf O Hf Hf Hf Ti O Ga Ga O O Ti Ga O O O Ti O Ti O Ga O O O O O O", "tags": "1100100101001000111011101110101010011110011010010110010101100001001110102121212121212111222222121111122122221112111121111112112222112222122121221111111111111111111111", "positions_angstrom": [[10.486, 3.727, 13.57], [4.589, 8.344, 10.059], [0.344, 5.976, 6.342], [9.718, 9.804, 5.531], [4.041, 3.344, 10.486], [4.152, 6.838, 8.029], [7.251, 0.693, 5.415], [7.678, 5.825, 13.769], [0.529, 8.757, 7.65], [6.712, 10.064, 13.018], [0.458, 9.596, 9.022], [3.5, 6.407, 6.602], [8.73, 3.319, 16.086], [6.832, 5.11, 6.892], [0.654, 3.058, 8.074], [5.507, 4.121, 6.761], [7.138, 10.092, 9.88], [0.471, 7.84, 13.896], [8.194, 5.124, 9.388], [6.113, 8.684, 8.035], [1.597, 2.375, 10.463], [5.449, 3.847, 9.862], [8.182, 9.097, 10.693], [4.323, 5.068, 6.145], [0.492, 8.524, 12.41], [1.857, 9.062, 11.71], [3.156, 2.362, 12.649], [5.189, 3.599, 8.269], [0.435, 2.137, 9.376], [5.562, 2.706, 5.889], [8.082, 9.672, 12.223], [8.28, 10.356, 7.618], [5.146, 0.305, 18.141], [6.818, 10.139, 8.302], [4.544, 0.043, 5.499], [1.282, 4.757, 13.402], [2.709, 3.171, 11.343], [5.374, 9.61, 12.171], [9.604, 9.276, 9.903], [5.759, 1.071, 6.052], [3.595, 9.379, 7.649], [5.447, 7.07, 12.528], [6.822, 2.941, 10.112], [9.48, 6.137, 7.272], [2.031, 4.529, 11.979], [8.721, 3.647, 7.622], [3.735, 7.748, 5.64], [1.638, 9.213, 10.103], [0.486, 8.895, 6.015], [9.511, 2.642, 10.075], [1.51, 8.707, 14.721], [1.92, 6.02, 6.82], [4.563, 8.34, 8.453], [4.257, 8.433, 15.236], [1.916, 9.595, 5.571], [5.742, 5.285, 10.518], [0.292, 7.362, 5.446], [4.647, 8.263, 11.662], [2.95, 0.984, 13.444], [8.717, 0.44, 6.147], [3.476, 9.358, 6.021], [0.119, 4.393, 5.864], [10.071, 3.192, 6.858], [8.258, 3.69, 10.243], [9.642, 1.796, 6.145], [0.574, 0.648, 8.646], [3.087, 8.048, 12.064], [2.39, 10.449, 12.353], [8.237, 4.438, 11.724], [8.234, 5.179, 7.759], [0.879, 6.276, 13.623], [5.866, 0.78, 7.648], [6.641, 5.895, 22.058], [1.937, 8.133, 17.641], [4.892, 7.009, 21.767], [4.83, 4.168, 19.463], [6.64, 4.522, 23.53], [6.693, 1.695, 18.273], [1.394, 3.232, 23.158], [4.796, 2.872, 17.784], [3.143, 4.523, 23.529], [6.69, 0.414, 19.965], [8.392, 8.482, 23.154], [5.638, 9.64, 16.298], [1.395, 9.737, 21.572], [7.736, 7.55, 10.783], [8.428, 4.584, 19.281], [3.203, 0.319, 19.856], [3.141, 5.895, 22.056], [3.142, 9.772, 23.53], [10.142, 0.649, 22.054], [10.142, 4.525, 23.531], [3.142, 2.082, 23.585], [6.642, 7.332, 23.583], [1.253, 9.428, 19.411], [1.394, 4.486, 21.574], [8.376, 6.533, 15.576], [10.245, 3.233, 18.962], [9.338, 4.791, 15.72], [3.451, 10.412, 16.612], [7.911, 3.339, 17.476], [8.39, 4.487, 21.575], [8.392, 3.231, 23.158], [10.138, 5.544, 19.913], [10.142, 2.084, 23.582], [3.141, 7.331, 23.581], [4.892, 1.76, 21.768], [10.142, 7.334, 23.582], [10.02, 2.31, 16.252], [4.055, 5.872, 15.031], [8.215, 6.064, 17.761], [8.39, 9.736, 21.57], [7.196, 8.909, 17.473], [4.684, 8.108, 17.902], [6.624, 8.291, 19.794], [1.262, 0.541, 18.056], [8.392, 7.011, 21.767], [10.018, 8.514, 19.183], [2.334, 2.733, 16.7], [3.718, 4.322, 16.297], [3.064, 8.244, 19.829], [6.612, 5.647, 19.818], [6.466, 6.999, 18.194], [6.642, 0.646, 22.058], [2.939, 3.095, 19.455], [3.177, 5.667, 19.956], [10.141, 9.775, 23.524], [1.393, 8.482, 23.154], [4.892, 9.733, 21.573], [1.394, 1.763, 21.767], [8.334, 9.561, 19.385], [1.392, 4.439, 19.405], [4.893, 4.484, 21.572], [6.643, 2.082, 23.584], [6.643, 9.773, 23.529], [4.892, 8.479, 23.156], [6.412, 6.921, 15.962], [8.392, 1.762, 21.766], [3.142, 0.646, 22.058], [3.241, 1.355, 18.061], [1.392, 7.012, 21.766], [4.86, 9.407, 19.593], [10.141, 5.897, 22.058], [4.893, 3.231, 23.156], [5.201, 7.06, 14.532], [7.852, 3.004, 14.735], [8.639, 4.21, 13.511], [2.58, 8.929, 16.086], [4.989, 3.411, 15.083], [4.316, 0.787, 14.283], [3.168, 6.937, 18.433], [6.984, 6.116, 11.596], [2.151, 5.371, 17.716], [6.599, 9.316, 14.48], [2.107, 4.193, 14.724], [5.84, 1.897, 14.622], [10.147, 0.391, 20.002], [1.113, 2.662, 15.316], [4.759, 5.54, 17.87], [10.182, 1.475, 18.417], [6.689, 1.184, 13.157], [9.581, 7.79, 14.724], [8.501, 0.73, 18.105], [1.672, 1.229, 14.473], [6.404, 1.077, 16.156], [6.666, 3.177, 19.632]]}, "structure_after_r2SCAN": {"cell_angstrom": [10.5, 10.5, 29.0], "elements": "O O Si O O O O O O Si Si Si Si O O Si O Si O O O Si Si O O Si O O Si O O O O Si O Si Si O O Si O O O O O O O O Si O O O Si O O O O Si Si Si Si O Si Si O O O O O Si O O Hf O O Hf O Hf Hf O O O Hf Hf O O Hf O Hf O Hf O O O Hf O Hf O O O O O Hf O O O O O O O O O O O O O O O O Hf O O Hf Hf O O O Hf O O Hf Hf O O O Hf O O Hf Hf O Hf Hf Hf Ti O Ga Ga O O Ti Ga O O O Ti O Ti O Ga O O O O O O", "tags": "1100100101001000111011101110101010011110011010010110010101100001001110102121212121212111222222121111122122221112111121111112112222112222122121221111111111111111111111", "positions_angstrom": [[10.445, 3.702, 13.493], [4.55, 8.362, 10.045], [0.344, 5.976, 6.342], [9.718, 9.804, 5.531], [4.007, 3.422, 10.458], [4.152, 6.838, 8.029], [7.251, 0.693, 5.415], [7.636, 5.879, 13.57], [0.529, 8.757, 7.65], [6.665, 10.187, 12.929], [0.458, 9.596, 9.022], [3.5, 6.407, 6.602], [8.608, 3.421, 15.965], [6.832, 5.11, 6.892], [0.654, 3.058, 8.074], [5.507, 4.121, 6.761], [7.132, 10.106, 9.875], [0.33, 7.863, 13.765], [8.183, 5.121, 9.374], [6.113, 8.684, 8.035], [1.571, 2.379, 10.443], [5.446, 3.877, 9.863], [8.184, 9.124, 10.691], [4.323, 5.068, 6.145], [0.424, 8.565, 12.295], [1.828, 9.095, 11.674], [3.089, 2.439, 12.606], [5.189, 3.599, 8.269], [0.414, 2.127, 9.359], [5.562, 2.706, 5.889], [8.057, 9.754, 12.199], [8.28, 10.356, 7.618], [4.981, 0.443, 17.981], [6.818, 10.139, 8.302], [4.544, 0.043, 5.499], [1.18, 4.799, 13.276], [2.663, 3.228, 11.28], [5.335, 9.69, 12.098], [9.603, 9.293, 9.897], [5.759, 1.071, 6.052], [3.595, 9.379, 7.649], [5.397, 7.143, 12.496], [6.796, 2.94, 10.1], [9.48, 6.137, 7.272], [1.947, 4.59, 11.867], [8.721, 3.647, 7.622], [3.735, 7.748, 5.64], [1.659, 9.21, 10.063], [0.486, 8.895, 6.015], [9.475, 2.596, 10.024], [1.429, 8.635, 14.591], [1.92, 6.02, 6.82], [4.563, 8.34, 8.453], [4.125, 8.61, 15.078], [1.916, 9.595, 5.571], [5.767, 5.293, 10.562], [0.292, 7.362, 5.446], [4.613, 8.328, 11.635], [2.887, 1.048, 13.376], [8.717, 0.44, 6.147], [3.476, 9.358, 6.021], [0.119, 4.393, 5.864], [10.071, 3.192, 6.858], [8.244, 3.667, 10.202], [9.642, 1.796, 6.145], [0.574, 0.648, 8.646], [3.06, 8.101, 12.07], [2.34, 10.5, 12.292], [8.3, 4.407, 11.659], [8.234, 5.179, 7.759], [0.64, 6.279, 13.471], [5.866, 0.78, 7.648], [6.463, 6.011, 21.867], [1.759, 8.288, 17.484], [4.714, 7.125, 21.576], [4.661, 4.303, 19.288], [6.461, 4.638, 23.339], [6.525, 1.836, 18.125], [1.215, 3.348, 22.967], [4.64, 3.002, 17.62], [2.964, 4.639, 23.338], [6.527, 0.536, 19.782], [8.214, 8.598, 22.963], [5.481, 9.83, 16.127], [1.216, 9.853, 21.38], [7.751, 7.579, 10.808], [8.265, 4.721, 19.11], [3.024, 0.436, 19.676], [2.962, 6.011, 21.864], [2.963, 9.888, 23.339], [9.964, 0.765, 21.863], [9.964, 4.641, 23.34], [2.964, 2.198, 23.394], [6.464, 7.448, 23.392], [1.072, 9.554, 19.225], [1.215, 4.602, 21.383], [8.226, 6.635, 15.412], [10.08, 3.36, 18.781], [9.202, 4.888, 15.548], [3.273, 10.555, 16.458], [7.764, 3.478, 17.331], [8.212, 4.603, 21.384], [8.214, 3.347, 22.966], [9.965, 5.671, 19.725], [9.964, 2.2, 23.391], [2.963, 7.447, 23.389], [4.714, 1.876, 21.576], [9.964, 7.451, 23.391], [9.898, 2.418, 16.129], [3.776, 6.047, 14.943], [8.053, 6.197, 17.564], [8.212, 9.852, 21.379], [7.025, 9.024, 17.278], [4.51, 8.231, 17.715], [6.443, 8.414, 19.597], [1.099, 0.68, 17.881], [8.213, 7.127, 21.575], [9.841, 8.638, 19.005], [2.191, 2.871, 16.556], [3.59, 4.426, 16.133], [2.891, 8.362, 19.656], [6.442, 5.782, 19.624], [6.29, 7.118, 18.001], [6.463, 0.762, 21.866], [2.771, 3.233, 19.278], [3.004, 5.794, 19.772], [9.963, 9.891, 23.332], [1.215, 8.598, 22.963], [4.713, 9.849, 21.382], [1.215, 1.879, 21.576], [8.155, 9.683, 19.187], [1.222, 4.567, 19.217], [4.715, 4.6, 21.381], [6.464, 2.198, 23.392], [6.464, 9.889, 23.338], [4.714, 8.595, 22.965], [6.253, 6.961, 15.756], [8.213, 1.879, 21.575], [2.963, 0.762, 21.867], [3.075, 1.49, 17.906], [1.213, 7.128, 21.574], [4.679, 9.52, 19.409], [9.963, 6.013, 21.867], [4.715, 3.347, 22.965], [4.977, 7.168, 14.423], [7.736, 3.086, 14.622], [8.614, 4.242, 13.426], [2.434, 9.065, 15.943], [4.894, 3.588, 14.905], [4.267, 0.873, 14.2], [2.983, 7.06, 18.251], [6.997, 6.151, 11.64], [1.973, 5.519, 17.544], [6.537, 9.498, 14.405], [2.019, 4.265, 14.587], [5.76, 2.058, 14.465], [9.974, 0.517, 19.807], [0.995, 2.726, 15.163], [4.593, 5.664, 17.691], [10.014, 1.603, 18.223], [6.606, 1.312, 13.006], [9.433, 7.899, 14.581], [8.327, 0.865, 17.925], [1.599, 1.261, 14.394], [6.261, 1.26, 16.018], [6.489, 3.312, 19.478]]}, "run_times": ["melt and quench of 2 cells with the learned potential PET-MAD, 64 runs (166 atoms): 3,446 to 5,649 s each on 4 vCPUs (AMD EPYC).", "r²SCAN relaxation, 128 runs (166 atoms): 92 to 744 s each on 16 vCPUs (AMD EPYC, Intel Xeon).", "HSE06 single point, 4 runs (166 atoms): 446 to 1,304 s each on 16 vCPUs (AMD EPYC, Intel Xeon)."]}